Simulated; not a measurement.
{"formula": "Bi2ZnB2O7", "space_group": "Pba2", "property": "the elastic constants, and the bulk, shear and Young's moduli", "method": {"name": "small strains, starting from the crystal as relaxed in BLYP", "program": "our DFT code", "run_in": "BLYP", "as_run": ["Our DFT code strained the relaxed crystal, in BLYP."], "in_general": "The cell is strained slightly along each independent direction, its atoms are relaxed, and the elastic constants are read from the stresses, in the ground state's own method and magnetic order. The moduli are Hill's means for a dense polycrystal at 0 K. They say how a perfect crystal gives at first, and nothing of when it yields or breaks. Our DFT code, VASP or ABINIT gives the forces and stresses, and our own scripts fit the constants to them. Outside our DFT code they also relax the atoms, and they correct VASP's stress for its cutoff."}, "notes": ["Our DFT code strained the relaxed crystal, in BLYP."], "values": {"bulk_modulus_in_GPa": 78, "shear_modulus_in_GPa": 43, "Young's_modulus_in_GPa": 109}, "structure": {"cell": {"a": 11.087, "b": 11.286, "c": 5.008}, "sites": [["Bi", "4c", 0.0188, 0.1905, 0.0004], ["Bi", "4c", 0.1814, 0.5358, 0], ["Zn", "4c", 0.2431, 0.2622, 0.5099], ["B", "4c", 0.0135, 0.6258, 0.4565], ["B", "4c", 0.1146, 0.9792, 0.4944], ["O", "2a", 0, 0, 0.6145], ["O", "2b", 0, 0.5, 0.3661], ["O", "4c", 0.0197, 0.6402, 0.748], ["O", "4c", 0.0877, 0.3016, 0.3324], ["O", "4c", 0.1279, 0.6723, 0.316], ["O", "4c", 0.1352, 0.0214, 0.243], ["O", "4c", 0.194, 0.9156, 0.645], ["O", "4c", 0.2014, 0.1771, 0.8415]], "relaxed_in": "BLYP", "starting_structure": "a measured one from the Crystallography Open Database"}, "notes_on_the_results": {"notes": ["Elastic constants in GPa (atoms relaxed under strains of about 1%, x along a and y in the plane of a and b): C₁₁ = 143, C₁₂ = 43.2, C₁₃ = 50.1, C₂₂ = 108, C₂₃ = 63.1, C₃₃ = 152, C₄₄ = 46.4, C₅₅ = 47.0, C₆₆ = 43.7.", "A polycrystal, by Hill's mean: bulk modulus 78.4 GPa, shear modulus 43.2 GPa, Young's modulus 109 GPa, Poisson's ratio 0.27."]}, "run_times": {"this_calculation": ["Our DFT code, BLYP relaxation in a fixed cell for the elastic constants, 7 runs (48 atoms, 32 k-points): from 41 s (4 steps) to 7.9 min (14 steps) on 16 vCPUs, summing to 28 min."]}}